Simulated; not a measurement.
{"formula": "Mg2ICl3", "space_group": "P-3m1", "property": "electric field gradients and quadrupole couplings", "method": {"name": "r²SCAN+rVV10", "program": "dft", "known_error": "In our tests on 74 crystals, 83 quadrupole couplings of various elements lay typically 10% from the measured ones, and within 25% four times in five, though small ones can be far off."}, "notes": ["The gradients are for atoms at rest. Vzz is the tensor's principal value of largest size. A coupling is the size of eQVzz/h, for the isotope's tabulated quadrupole moment Q (Stone, IAEA, INDC(NDS)-0833, 2021). A site's number counts its element's sites in the structure's order.", "Spin–orbit coupling is left out, which can move the gradients at and beside I. In our tests it moved some heavy elements' by next to nothing, and Bi's in Bi₂Se₃ by over half.", "The remaining notes are on the crystal's structure and ground state.", "The gap of a halide in r²SCAN+rVV10 is typically 25 to 35% too narrow, by our tests.", "With spin–orbit coupling a gap in r²SCAN+rVV10 is usually too narrow, so it needn't be nearer the real one than the gap without."], "structure": {"cell": {"a": 7.484, "c": 6.416}, "sites": [["Mg", "1a", 0, 0, 0], ["Mg", "3e", 0.5, 0, 0], ["I", "2d", "1/3", "2/3", 0.292], ["Cl", "6i", 0.1678, 0.8322, 0.7966]], "relaxed_in": "r²SCAN+rVV10", "starting_structure": "a calculated one from the Alexandria database"}, "values": {"sites": {"Mg1": {"Vzz_1e21_V_per_m2": 0.57, "asymmetry": 0.0, "isotope": "25Mg", "quadrupole_coupling_size_MHz": 2.72, "highest_NQR_line_MHz": 0.817}, "Mg2": {"Vzz_1e21_V_per_m2": -0.29, "asymmetry": 0.69, "isotope": "25Mg", "quadrupole_coupling_size_MHz": 1.4, "highest_NQR_line_MHz": 0.389}, "I": {"Vzz_1e21_V_per_m2": 7.08, "asymmetry": 0.0, "isotope": "127I", "quadrupole_coupling_size_MHz": 118, "highest_NQR_line_MHz": 35.3}, "Cl": {"Vzz_1e21_V_per_m2": -3.24, "asymmetry": 0.69, "Vzz_axis": "at 63° to its shortest bond (to Mg)", "isotope": "35Cl", "quadrupole_coupling_size_MHz": 6.39, "highest_NQR_line_MHz": 3.44}}}, "ground_state": {"method": "r²SCAN+rVV10", "program": "dft", "energy_above_hull_meV_per_atom": 25, "magnetic_order": "none"}, "notes_on_the_results": {"notes": ["By Löwdin's projections, Cl's p orbital along the axis of Vzz holds 1.94 electrons, and the two across it 1.90 each on average. These counts move charge from anions to cations, so they compare only between sites with like neighbours, and to about 0.03 electron. In our tests an imbalance of under 0.2 electron followed the gradient poorly."]}, "run_times": {"this_property": ["r²SCAN+rVV10 single point with electric field gradients (12 atoms, 150 k-points): 21 s on 4 vCPUs (Intel Xeon).", "r²SCAN+rVV10 single point (12 atoms, 150 k-points): 26 s on 4 vCPUs (Intel Xeon).", "Together these used 3.1 vCPU-minutes."]}}